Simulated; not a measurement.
{"formula": "KPaPuS4", "space_group": "Imma", "property": "refractive index and optical absorption", "method": {"name": "r²SCAN+rVV10 by independent particles, moved to HSE06's gap, without excitons, local fields, phonons or spin–orbit coupling", "program": "dft"}, "notes": ["Coordinates of k are in the reciprocal axes of the conventional cell.", "The remaining notes are on the crystal's structure and ground state.", "Few compounds of Pa have been made, so a missing competing phase is likelier than usual.", "A partly filled 5f shell has several states in r²SCAN, and a calculation can end in one that is up to 0.1 eV per atom above the lowest, with another gap and another ranking of the magnetic orders.", "The ground state's moments on protactinium and plutonium are the spins alone, without the orbital moments that spin–orbit coupling brings. The real moments on protactinium and plutonium, and their order, may be quite different, or they may vanish.", "r²SCAN puts the filled 5f levels of protactinium and plutonium too high and the empty ones too low, so the real gap may be much wider than r²SCAN's.", "r²SCAN+rVV10 can choose the wrong magnetic order, or give one to a crystal that really has none."], "caution": "Some of these results are doubtful; see the notes after them.", "structure": {"cell": {"a": 8.415, "b": 8.519, "c": 11.899}, "sites": [["K", "4e", 0, 0.25, 0.6239], ["Pa", "4c", 0.25, 0.25, 0.25], ["Pu", "4a", 0, 0, 0], ["S", "8h", 0, 0.0407, 0.2362], ["S", "8i", 0.2147, 0.25, 0.0224]], "relaxed_in": "r²SCAN+rVV10", "starting_structure": "a calculated one from the Alexandria database"}, "values": {"refractive_index_at_589_nm": null, "onset_of_direct_absorption_at_1_per_μm_eV": null}, "ground_state": {"method": "r²SCAN+rVV10", "program": "dft", "energy_above_hull_meV_per_atom": 106, "magnetic_order": "ferromagnetic", "kind_of_order_is_decided_in_this_method": false}, "notes_on_the_results": {"notes": ["The unshifted direct gap is under 0.15 eV. The dipoles grow as one over that gap, and a shift doesn't shrink them, so the absorption near the edge can be far too high. So none of the figures in these notes is given as a value.", "Optical spectrum by independent particles, in the DFT code with r²SCAN+rVV10, without excitons, local fields, phonons or spin–orbit coupling. Every transition is moved up by 1.63 eV, which makes the least direct gap 1.77 eV, as in HSE06. That is also its band gap.", "The transition across r²SCAN+rVV10's least direct gap, at a point near k = (0, 0, 0.42), is forbidden or nearly so: its Kane energy 2|p|²/m is under 0.01 eV. No transition at that point up to 3.0 eV higher has a mean Kane energy of 1 eV.", "Averaged over polarisations, absorption reaches 1 per μm (10⁴ cm⁻¹) at 1.77 eV, which is at the band gap of 1.77 eV, and 10 per μm at 3.45 eV. At 589 nm (2.10 eV) it is 3.3 per μm.", "Some polarisation reaches 1 per μm at 1.77 eV, and at 1.88 eV all of them do, a spread of 0.11 eV. By axis, it is first reached at 1.88 eV along a, 1.77 eV along b and 1.80 eV along c.", "Up to 9 eV, the mean ε₂, smoothed by 0.1 eV, has peaks of 1.3 at 1.9 eV, 1.1 at 3.4 eV, 5.6 at 5.8 eV and 5.9 at 7.8 eV.", "With the ions held, the mean permittivity is 4.83 in the static limit, for a long-wave index of 2.20 and a birefringence of 0.049. At 589 nm the mean refractive index is 2.24 (2.28 along a, 2.31 along b and 2.12 along c), with a birefringence of 0.192. That photon's energy lies above the direct gap, so the index there is the real part of a complex one, and can change fast with the wavelength. The mean index doesn't rise from 656 nm to 486, where it is 2.28 and 2.25, so it has no Abbe number.", "Sunlight (AM1.5G) offers 20.5 mA/cm² above the band gap of 1.77 eV, of which a film 500 nm thick on a mirror, with no reflection at its front, absorbs 20.3. With only the radiative loss of a perfect absorber with that gap, the film's efficiency would be 27.4%.", "The shift exceeds the gap that it corrects, so the strength of the absorption near the edge is uncertain. In a magnet one shift for all transitions is crude, and those within an ion's own shell, which colour many such crystals, are missing. With Pa and Pu, spin–orbit coupling could lower the edge by anything from almost nothing to about 1.2 eV, and no value from this spectrum is corrected for that. If p, d or f levels of Pa and Pu form a band edge, spin–orbit coupling mixes them, which can brighten a weak or forbidden transition, though not one that parity forbids, and can shrink the spread between polarisations. r²SCAN+rVV10 misplaces the f levels of Pa and Pu, so the transitions from or to them are unreliable.", "The remaining notes are on the crystal's structure and ground state.", "The magnetic order is undecided, since the lowest states are too close to rank with confidence."], "on_the_method": {"known_error": "Our tests don't cover a spectrum that fails its checks."}}, "run_times": {"this_property": ["HSE06 single point with band energies, 2 runs (14 atoms, 16 k-points, bands at 4 k-points, spin-polarised): 4.1 to 13 min each on 16 vCPUs (AMD EPYC).", "PBEsol+U single point, 2 runs (14 atoms, 2×2×2 k-mesh, spin-polarised): 17 s to 1.7 min each on 4 vCPUs (AMD EPYC).", "PBEsol+U search for the lowest filling of the orbitals (14 atoms, 2×2×2 k-mesh, spin-polarised, light settings): 3.0 min on 4 vCPUs (AMD EPYC).", "r²SCAN+rVV10 single point with independent-particle optics, 2 runs (14 atoms, 6×6×6 k-mesh, spin-polarised): 85 s (1 k-point for the optics, 67 empty bands) and 8.9 min (123 empty bands, k·p interpolation between the k-points) on 16 vCPUs (AMD EPYC).", "Together these used 7.6 vCPU-hours."]}}